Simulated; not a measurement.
{"formula": "BaIr5Si3", "space_group": "Cmcm", "property": "relaxed structure and formation energy", "method": {"name": "r²SCAN", "program": "our DFT code", "known_error": "On alloys and other crystals with few anions or none in our tests, it missed measured formation enthalpies by 0.05 eV per atom and volumes by 1.5% on average. Its competing phases and elements may have used any of our builds. Put on one zero, their energies agreed within 0.13 meV per atom in nine of ten, but about one magnetic run in fifty ended in another state."}, "notes": ["A learned potential took the relaxation's first steps, and DFT finished it. No distortion of lower symmetry was looked for, except any that an order of spins or orbitals brings, so the crystal may be unstable against one.", "The values with spin–orbit coupling rest on a further run, with no atom moved. All the others leave it out. In our tests on six compounds, our DFT code and VASP differed by 0.01 eV per atom on average in the coupling's effect on the formation energy.", "The hull is built from a list of measured and predicted phases of these elements, in the same method. Most of those were relaxed by a learned potential and then loosely by DFT, which in a few left the potential's cell as it was.", "In our tests the cohesive energies of 22 transition metals missed by 0.4 eV per atom on average, and a compound carries its elements' errors in proportion.", "The states at the Fermi level are averaged over about 0.1 eV.", "A label such as Ir1 counts that element's sites, in the structure's order.", "The formation energy is relative to bcc Ba, fcc Ir and diamond Si.", "Our list of phases has no other structure of this formula, so none was compared."], "structure": {"cell": {"a": 3.948, "b": 12.55, "c": 12.405}, "sites": [["Ba", "4c", 0, 0.161, 0.25], ["Ir", "4a", 0, 0, 0], ["Ir", "8f", 0, 0.2015, 0.5665], ["Ir", "8f", 0, 0.4449, 0.1464], ["Si", "4c", 0, 0.8822, 0.25], ["Si", "8f", 0, 0.3845, 0.5358]], "relaxed_in": "r²SCAN", "before_relaxation": {"source": "a calculated one from the Alexandria database", "space_group": "Cmcm", "cell": {"a": 3.976, "b": 12.658, "c": 12.47}, "sites": [["Ba", "4c", 0, 0.1617, 0.25], ["Ir", "4a", 0, 0, 0], ["Ir", "8f", 0, 0.2012, 0.5669], ["Ir", "8f", 0, 0.4452, 0.1458], ["Si", "4c", 0, 0.883, 0.25], ["Si", "8f", 0, 0.3839, 0.5369]]}}, "values": {"formation_energy_eV_per_atom": -0.634, "energy_above_hull_meV_per_atom": 87, "cohesive_energy_eV_per_atom": 6.37, "band_gap_eV": 0.0, "states_at_fermi_level_per_eV_per_atom": 0.59, "unenhanced_sommerfeld_coefficient_mJ_per_K2_per_mol_of_atoms": 1.39, "density_g_per_cm3": 12.78, "volume_Å3_per_atom": 17.07, "magnetic_order": "none", "formation_energy_with_spin_orbit_eV_per_atom": -0.622, "band_gap_with_spin_orbit_eV": 0.0, "states_at_fermi_level_with_spin_orbit_per_eV_per_atom": 0.61, "dimensions_of_bonding": 3, "is_polar": false, "nearest_neighbours_Å": {"Ir–Si": 2.33, "Ba–Si": 3.36}, "neighbours": {"Ba": "7 Si (4 at 3.36, 2 at 3.41 and 1 at 3.50 Å), 14 Ir at 3.47 to 3.96 Å and 2 Ba at 3.95 Å", "Ir1": "4 Si at 2.49 Å, 6 Ir (2 at 2.66 and 4 at 2.77 Å) and 2 Ba at 3.70 Å [2 more Si at 3.44 Å]", "Ir2": "4 Si (1 at 2.33, 1 at 2.51 and 2 at 2.58 Å), 5 Ir (1 at 2.66, 2 at 2.85 and 2 at 2.87 Å) and 2 Ba at 3.47 Å", "Ir3": "4 Si (1 at 2.38, 2 at 2.48 and 1 at 2.54 Å), 5 Ir (1 at 2.57, 2 at 2.77 and 2 at 2.87 Å) and 3 Ba (2 at 3.59 and 1 at 3.79 Å)", "Si1": "6 Ir (4 at 2.48 and 2 at 2.51 Å) and 3 Ba (2 at 3.41 and 1 at 3.50 Å) [2 more Ir at 3.44 Å]", "Si2": "7 Ir at 2.33 to 2.58 Å, 1 Si at 3.03 Å and 2 Ba at 3.36 Å"}, "lowest_mixture_of_other_formulas": [{"formula": "BaIr2Si2", "space_group": "P2_1/c", "share_of_atoms": 0.556, "formation_energy_eV_per_atom": -0.958, "structure_is_from": "the Materials Project"}, {"formula": "Ir3Si2", "space_group": "P-3m1", "share_of_atoms": 0.278, "formation_energy_eV_per_atom": -0.68, "structure_is_by_analogy": true}, {"formula": "Ir", "share_of_atoms": 0.167}], "energy_above_that_mixture_meV_per_atom": 87}, "notes_on_the_results": {"notes": ["No lower state came from starting with parallel or opposed spins."]}, "run_times": {"relaxation_and_ground_state": ["The learned potential PET-MAD, first guess at the structure, which DFT may not use (18 atoms): 19 s on 4 vCPUs (AMD EPYC).", "Our DFT code, r²SCAN single point, 2 runs (18 atoms): 21 s (96 k-points, light settings) and 35 s (40 k-points, spin-polarised) on 4 vCPUs (Intel Xeon).", "Our DFT code, r²SCAN single point, 9 runs: from 13 s (18 atoms, 96 k-points, spin-polarised, light settings) to 96 s (36 atoms, 48 k-points, spin-polarised, light settings) on 16 vCPUs (Intel Xeon), summing to 4.8 min.", "Our DFT code, r²SCAN relaxation (18 atoms, 180 k-points, 7 steps): 34 s on 16 vCPUs (Intel Xeon).", "Our DFT code, r²SCAN single point with band energies (18 atoms, 180 k-points, bands at 147 k-points): 23 s on 16 vCPUs (Intel Xeon).", "Our DFT code, r²SCAN single point with density of states (18 atoms, 96 k-points, 768-point k-mesh for the density of states): 39 s on 16 vCPUs (Intel Xeon).", "Our DFT code, r²SCAN+SOC single point with density of states (18 atoms, 96 k-points, 768-point k-mesh for the density of states): 94 s on 16 vCPUs (Intel Xeon).", "Together these used 2.2 vCPU-hours."]}}